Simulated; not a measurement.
{"formula": "Cs2SeF6", "space_group": "P-3m1", "property": "refractive index and optical absorption", "method": {"name": "r²SCAN by independent particles, moved to HSE06's gap, without excitons, local fields, phonons or spin–orbit coupling", "program": "dft", "known_error": "In our tests on 54 crystals with direct gaps over 1.2 eV, it missed the refractive index measured below the gap by 3% on average, while Abbe numbers were about a quarter too high, and absorption near the edge was often only half the measured."}, "notes": ["The onsets rest on HSE06's gap, which is too narrow in such halides, and leave out excitons, which lower a real edge and so take back part of that error. In our tests on five, that gap lay from 1.5 eV under the measured edge of absorption to 0.3 above it.", "Coordinates of k are in the reciprocal axes of the conventional cell.", "The remaining notes are on the crystal's structure and ground state.", "The gap of a halide in r²SCAN is typically 25 to 35% too narrow, by our tests."], "values": {"refractive_index_at_long_wavelengths": 1.65, "electronic_permittivity": 2.71, "refractive_index_at_589_nm": 1.67, "refractive_index_at_589_nm_by_polarisation": {"across c": 1.68, "along c": 1.66}, "birefringence_at_long_wavelengths": 0.016, "birefringence_at_589_nm": 0.015, "abbe_number": 36, "onset_of_direct_absorption_at_1_per_μm_eV": 5.75, "onset_above_band_gap_eV": 0.26, "onset_of_direct_absorption_at_10_per_μm_eV": 5.75, "direct_absorption_at_589_nm_per_μm": 0, "efficiency_of_an_ideal_solar_cell_0.5_μm_thick_by_direct_absorption_percent": 0.0}, "structure": {"cell": {"a": 6.271, "c": 5.029}, "sites": [["Cs", "2d", "1/3", "2/3", 0.298], ["Se", "1a", 0, 0, 0], ["F", "6i", 0.1497, 0.8503, 0.7854]], "relaxed_in": "r²SCAN", "starting_structure": "a calculated one from the Open Quantum Materials Database"}, "ground_state": {"method": "r²SCAN", "program": "dft", "energy_above_hull_meV_per_atom": 0, "magnetic_order": "none"}, "notes_on_the_results": {"notes": ["Every transition is moved up by 0.98 eV, which makes the least direct gap 5.75 eV, as in HSE06. The band gap in HSE06 is 5.49 eV, and without phonons nothing is absorbed between the two.", "The transition across r²SCAN's least direct gap, at a point near k = (0, 0, 0.25), is allowed: its Kane energy 2|p|²/m is 1.06 eV, as a mean over polarisations (0.00 across c and 3.2 along c).", "Some polarisation reaches 1 per μm at 5.75 eV, and at 5.87 eV all of them do, a spread of 0.13 eV. By axis, it is first reached at 5.87 eV across c and 5.75 eV along c.", "Up to 13 eV, the mean ε₂, smoothed by 0.1 eV, has 5 peaks, of which the lowest in energy and the most prominent are 3.6 at 5.9 eV, 7.3 at 6.3 eV, 2.2 at 8.6 eV and 7.7 at 9.8 eV."]}, "run_times": {"this_property": ["HSE06 single point with band energies (9 atoms, 36 k-points, bands at 2 k-points): 8 s on 16 vCPUs (AMD EPYC).", "r²SCAN single point with independent-particle optics (9 atoms, 150 k-points, 72 bands, k·p interpolation between the k-points): 19 s on 4 vCPUs (AMD EPYC).", "r²SCAN single point with independent-particle optics (9 atoms, 150 k-points, 1 k-point for the optics, 21 empty bands): 8 s on 4 vCPUs (AMD EPYC).", "Together these used 3.9 vCPU-minutes."]}}